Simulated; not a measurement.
{"formula": "LaMn2Si2B", "space_group": "P4/mmm", "property": "surface energy and work function", "of": {"face": "(1 0 0)", "terminations": ["MnSi2, with LaMnB at 2.06 Å beneath it as cut", "LaMnB, with MnSi2 at 2.06 Å beneath it as cut"]}, "method": {"name": "r²SCAN on a slab", "program": "dft", "known_error": "In our r²SCAN tests on four faces of Fe and Ni, work functions were 0.25 to 1.0 eV too low, and Fe's mean surface energy matched measurement; other magnets' are untested."}, "notes": ["The slab was started in the crystal's magnetic order, and no other was tried at the face.", "The surface stress is rough: in our test on one face of a metal, it went from 0.8 to 1.9 N/m with the mesh and the thickness.", "The moments are sizes, for each element's outermost atoms, however deep those lie. Each is within a sphere whose radius is about 0.4 of its atom's shortest bond, so a change in that bond at the face changes the value by that alone.", "The slab's two sides differ, so its energy and stress are their means, and any pair of numbers is in the order of the terminations.", "The slab is bare and stoichiometric. A learned potential (PET-OMat) chose its cut and starting positions, from which r²SCAN relaxed it, with its middle held. A reconstruction may have been missed, and no other thickness was tried.", "The remaining notes are on the crystal's structure and ground state.", "r²SCAN can give a metal moments that are too large, or that the real one lacks, and can choose the wrong order."], "caution": "The crystal's structure or ground state is in some doubt; see the notes after the results.", "structure": {"cell": {"a": 4.126, "c": 5.529}, "sites": [["La", "1a", 0, 0, 0], ["Mn", "2e", 0, 0.5, 0.5], ["Si", "2h", 0.5, 0.5, 0.2282], ["B", "1b", 0, 0, 0.5]], "relaxed_in": "r²SCAN", "starting_structure": "a calculated one, made by putting other elements into a structure from the Materials Project or the Crystallography Open Database and relaxing it with the learned potential PET-OMat", "slab": {"atoms": 18, "thickness_A": 12.4, "surface_cell": {"a": 4.13, "b": 5.53, "gamma": 90.0}}}, "values": {"mean_surface_energy_J_per_m2": 1.65, "work_function_eV": [4.98, 3.41], "mean_tensile_surface_stress_averaged_over_directions_N_per_m": 1.3, "outer_atoms_move_out_from_slab_middle_A": [{"Mn": 0.0, "Si": -0.01}, {"La": -0.02, "Mn": -0.17, "B": 0.17}], "moment_within_spheres_of_topmost_atoms_μB": [{"Mn": 2.87}, {"Mn": 2.88}], "their_moment_within_spheres_in_the_crystal_μB": [{"Mn": 2.7}, {"Mn": 2.7}]}, "ground_state": {"method": "r²SCAN", "program": "dft", "energy_above_hull_meV_per_atom": 111, "magnetic_order": "ferromagnetic", "kind_of_order_is_decided_in_this_method": false}, "notes_on_the_results": {"notes": ["The cut breaks 17.5 La–Si (3.18 Å), 8.8 La–Mn (3.45 Å), 8.8 Mn–Mn (2.92 Å), 8.8 Mn–Si (2.55 Å) and 4.4 Mn–B (2.06 Å) bonds per nm², for the two new faces together.", "Another cut of this face gives 1.65 J/m².", "The remaining notes are on the crystal's structure and ground state.", "The magnetic order is undecided, since the lowest states are too close to rank with confidence."]}, "run_times": {"this_property": ["The learned potential PET-OMat, first guess at the structure, which DFT may not use (6 atoms): 8 s on 4 vCPUs (Intel Xeon).", "The learned potential PET-OMat, screening and relaxations of candidate slabs, 3 runs (at most 96 atoms): from 38 s (1 face) to 2.0 min (12 faces) on 16 vCPUs, summing to 3.7 min.", "r²SCAN relaxation in a fixed cell, 6 runs (spin-polarised, cell with vacuum): from 17 s (12 atoms, 81 k-points, 6 steps) to 2.8 min (48 atoms, 27 k-points, 5 steps) on 16 vCPUs, summing to 6.7 min.", "r²SCAN single point, 12 runs (spin-polarised): from 17 s (6 atoms, 2,240 k-points) to 90 s (48 atoms, 56 k-points, cell with vacuum) on 16 vCPUs, summing to 7.7 min.", "Together these used 4.8 vCPU-hours.", "These runs were for 6 cuts of its faces together."]}}